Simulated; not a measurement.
{"formula": "La2PdGe2", "space_group": "C2/m", "property": "band gap", "method": {"name": "HSE06, without phonons or spin–orbit coupling", "program": "dft", "known_error": "In our tests HSE06 closed several narrow gaps, of up to 0.3 eV, and an optical one of 0.75 eV. A zero can also be false where the real crystal has a lower symmetry."}, "structure": {"cell": {"a": 11.152, "b": 4.422, "c": 11.366, "beta": 117.81}, "sites": [["La", "4i", 0.0905, 0, 0.3934], ["La", "4i", 0.2948, 0, 0.8565], ["Pd", "4i", 0.4305, 0, 0.1854], ["Ge", "4i", 0.0304, 0, 0.9078], ["Ge", "4i", 0.3787, 0, 0.3903]], "relaxed_in": "r²SCAN", "starting_structure": "a calculated one from the Alexandria database"}, "values": {"band_gap_eV": 0.0}, "ground_state": {"method": "r²SCAN", "program": "dft", "energy_above_hull_meV_per_atom": 5, "band_gap_eV": 0.0, "magnetic_order": "none"}, "run_times": {"this_property": ["HSE06 single point with band energies (10 atoms, 64 k-points, bands at 10 k-points): 32 s on 16 vCPUs (AMD EPYC)."]}}